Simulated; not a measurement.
{"defect": "interstitial H", "place": "1.8 Å into the amorphous SiO₂ from interface 2, 4H-SiC(1-100) under SiO₂", "stack": "SiO₂ on 4H-SiC(1-100)", "series": ["interstitial H in a stack of SiO₂ on 4H-SiC(1-100), by its depth at interface 2, 4H-SiC(1-100) under SiO₂"], "model": "The clean cell has 265 atoms and is 12.3 × 10.1 Å in the plane. It repeats 13 Å of 4H-SiC and 12 Å of amorphous SiO₂, with no vacuum. In the plane the 4H-SiC has r²SCAN's lattice constant (a = 3.078 Å). The film is one small, fully bonded network of about 2.2 g/cm³, which stands in for the glass. Interface 1 has seven Si–O, four C–Si and three C–O bonds to the film. Interface 2 has seven Si–O, five C–Si and two C–O bonds to the film. The cell is one of 48 networks that were annealed by switching bonds under a model of springs, with four H atoms on chosen sorts of site. The learned potential PET-MAD relaxed the lowest, and r²SCAN chose among eight for a low energy, a clean gap, a small field in the channel and a usual density. The cell was aged until 47 anneals and pushes with PET-MAD proposed nothing that r²SCAN put 0.01 eV lower. r²SCAN then relaxed its atoms and its period. A real interface has many local structures, and this is only one.", "method": "Plane-wave PAW DFT in our DFT code, with waves that fade out about a cutoff of 510 eV and end at 561, the one k-point (¼, ¼, ¼) and 0.01 eV of Gaussian smearing. The meta-GGA r²SCAN and the screened hybrid HSE06 each relaxed all the atoms, at a fixed lattice. The learned potential PET-MAD, which knows no charge, relaxed 74 starts near this site and proposed 26 forms. Rough neutral single points, and then the relaxed states' orbitals, suggested which charges could be stable with the Fermi level between about -1.6 and 4.7 eV on HSE06's scale below. No charge past ±4 was tried, nor past ±2 in a cell that differs from the clean one only by an O atom or an added H. r²SCAN relaxed the likeliest forms, and some that were built by rule, with the charge +1, 0 or −1. In each charge that it held, it also relaxed any new form among the lowest two that another learned potential found from those forms and 32 or more distortions. That search had two rounds, whose starts and forms are counted together, repeats included. The second had more and other distortions, and handed up to twice as many forms to r²SCAN. HSE06 relaxed the lowest of them and further starts, with the charge +1, 0 or −1. Each charge's lowest state was then solved again, in every functional, with a free spin and a search for lower electronic states. A charge counts only if it stays at the defect. Its periodic images are removed by this study's own solution of Komsa and Pasquarello's model, with a Gaussian charge and a fitted dipole between layers of calculated permittivity, lined up at the far atoms. As a check, HSE06 relaxed each state again in a cell of twice the area, without that search. A layer's band edges are calculated apart, in the same functional on a k-mesh, and lined up by the potential at its inner atoms. They are the bulk material's, and lack a thin layer's confinement, though a monolayer's are those of the lone sheet. A crystal's have r²SCAN's shift from spin–orbit coupling, which nothing else has, and a glass's lie in the tails of its bands. No energy has vibrations or temperature.", "known_errors": "Against 10 measured levels of dangling bonds at Si and SiC under SiO₂, HSE06 was 0.58 eV off on average (28% of the gap). That failed our check, as it did no better between like cases than predicting no change. On Si its +1/0 levels were on average 0.31 eV too low (28%), and its 0/−1 levels 0.13 eV too high (12%). On SiC those of a C adatom over a second-layer C, which may not be the measured centre, were 2.01 eV too high (62%). On the hollow site, which was tried afterwards, its +1/0 level was 0.43 eV too low (13%), and its 0/−1 level 0.92 eV too high (28%). Against 46 measured levels of main-group defects in bulk crystals, placed in the middle of such stacks' channels, HSE06 gave a value for 43, and was 0.13 eV off on average (7% of the gap). That missed our marks, but beat predicting no change between like cases. Against 24 measured levels of transition metals placed likewise, HSE06 was 0.18 eV off on average (13% of the gap). That passed our check. Against 9 measured levels in insulators, which are less surely assigned, HSE06 gave a value for 7, and was 0.54 eV off on average (8% of the insulator's calculated gap), mostly too low. That missed our marks, but beat predicting no change between like cases. Against 36 measured valence offsets at insulators, HSE06 was 0.73 eV off on average (36% of their size), mostly too low. That missed our marks, but beat predicting no change between like cases. HSE06's isotropic hyperfine couplings were a median of 22% from 9 measured ones. That missed our marks, but beat predicting no change between like cases. A 4×4 k-mesh moved r²SCAN's formation energies of seven defects by up to 0.03 eV (about 1%) in a stack on Si that is 12 Å wide, and a Si vacancy's by 0.18 eV (about 5%) in one of 11 Å. The search for forms had one round unless the method says two, and it can miss a lower one, above all in a glass. After one round, a harder search put some charge over 0.1 eV lower in r²SCAN in 18 of 70 random defects, by 0.55 eV on average (19% of those formation energies) and up to 1.3. After two, a third round did so in 8 of 50 others, by 0.47 eV on average (23% of those formation energies) and up to 1.0. A state with fewer than two unpaired electrons had our DFT code's light search for lower electronic states, and its standard one lowered none of 180 such states. In 139 defects, VASP's r²SCAN levels on the same structures differed by 0.02 eV on average (0.8% of the first layer's HSE06 gap).", "notes": ["In HSE06's charge 0 and −1 one of the interface's own C–O bonds has broken (C6–O234), which takes up to two electrons. A level that breaks it may be the stack's own, and not the defect's.", "In HSE06's charge 0 and −1 the H is no atom or hydride, but still a proton on an anion, and each electron beyond charge +1 lies on the stack's own atoms beside it.", "The defect may have further levels in its own layer's wider gap, since a charge whose orbital lies in the bands of 4H-SiC can't be kept on it here."], "conventions": "Edges, levels and orbitals count from each functional's own valence edge of 4H-SiC, where that layer comes nearest to the defect. A formation energy has the Fermi level there, and exchanges atoms with H₂ molecules. Atoms keep their numbers in the clean stack. The near atoms' places count from the defect's centre, with z across the layers. Each is at its periodic image nearest that, so a bond may cross the cell's edge. An IAO charge is an atom's charge in our DFT code's intrinsic atomic orbitals. A distortion includes any shift of whole layers against each other, which so small a cell can exaggerate.", "band_edges_eV": {"HSE06": {"4H-SiC": {"valence": 0.0, "conduction": 3.13}, "amorphous SiO₂": {"valence": -2.45, "conduction": 5.02}}, "HISS": {"4H-SiC": {"valence": 0.0, "conduction": 3.67}, "amorphous SiO₂": {"valence": -2.76, "conduction": 5.78}}, "TASK": {"4H-SiC": {"valence": 0.0, "conduction": 2.96}, "amorphous SiO₂": {"valence": -2.25, "conduction": 6.25}}, "r²SCAN": {"4H-SiC": {"valence": 0.0, "conduction": 2.6}, "amorphous SiO₂": {"valence": -2.03, "conduction": 4.34}}, "G₀W₀ from HSE06, in the bulk crystal, on HSE06's scale, with no like correction to the defect's levels": {"known_error": "G₀W₀'s edges aren't shown to be better than the hybrids'.", "4H-SiC": {"valence": -0.68, "conduction": 3.01}}}, "lowest held charges as the Fermi level rises through the gap of 4H-SiC": {"HSE06": ["+1", "0", "−1"], "HISS": ["+1", "0", "−1"], "TASK": ["+1", "0", "−1"], "r²SCAN": ["+1", "0", "−1"]}, "charge_transition_levels": [{"charges": "+1/0", "eV": {"HSE06": 0.93, "HISS": 1.12, "TASK": 0.17, "r²SCAN": 0.33}, "against 4H-SiC": {"in the gap": ["HSE06", "HISS", "TASK", "r²SCAN"]}, "in_HSE06": {"both_charges_can_be_the_lowest": true, "that without the shift of the whole 4H-SiC against the rest": 6.7, "note": "The two charges differ in their bonds, so the distortion and any relaxation energy include that rebonding, which may have a barrier.", "from the edges of 4H-SiC, eV": {"over_valence": 0.93, "under_conduction": 2.2}, "from the edges of amorphous SiO₂, eV": {"over_valence": 3.38, "under_conduction": 4.09}, "eV in a cell of twice the area": 1.02}}, {"charges": "0/−1", "eV": {"HSE06": 1.5, "HISS": 1.98, "TASK": 1.05, "r²SCAN": 1.13}, "against 4H-SiC": {"in the gap": ["HSE06", "HISS", "TASK", "r²SCAN"]}, "in_HSE06": {"both_charges_can_be_the_lowest": true, "mass_weighted_distortion_angstrom_root_u": 2.3, "from the edges of 4H-SiC, eV": {"over_valence": 1.5, "under_conduction": 1.63}, "from the edges of amorphous SiO₂, eV": {"over_valence": 3.95, "under_conduction": 3.52}, "at the fixed atoms of charge 0": {"vertical_level_eV": 2.53, "relaxation_energy_eV": 1.02}, "at the fixed atoms of charge −1": {"vertical_level_eV": 0.63, "relaxation_energy_eV": 0.88}, "eV in a cell of twice the area": 1.53}}], "U = E(q+1) + E(q−1) − 2E(q), in eV, by q": {"0": {"HSE06": 0.57, "HISS": 0.86, "TASK": 0.88, "r²SCAN": 0.8}}, "agreement_of_the_functionals": {"formation_energies_of_one_sign": "3 of 3"}, "run_times": ["r²SCAN relaxation in our DFT code, 31 runs (265 to 266 atoms): 40 to 895 s each on 16 vCPUs (AMD EPYC, AMD EPYC 9755, Intel Xeon, Intel Xeon 6975P-C).", "search of the defect's forms with the learned potential PET-MAD, 2 runs (266 atoms): 688 to 853 s each on 16 vCPUs (AMD EPYC).", "r²SCAN single point with a search for lower states in our DFT code, 7 runs (265 to 266 atoms): 95 to 392 s each on 16 vCPUs (AMD EPYC, Intel Xeon, Intel Xeon 6975P-C).", "r²SCAN rough single points on the proposed forms in our DFT code, 5 runs (266 atoms): 43 to 134 s each on 16 vCPUs (AMD EPYC, Intel Xeon, Intel Xeon 6975P-C).", "relaxations with a learned potential, and not DFT, 6 runs (266 atoms): 5 to 18 s each on one shared H100.", "HSE06 relaxation in our DFT code, 4 runs (265 to 266 atoms): 213 to 1,295 s each on 16 vCPUs (AMD EPYC, Intel Xeon).", "HSE06 single point with a search for lower states in our DFT code (265 atoms): 29 s on one H200.", "HSE06 single point with a search for lower states in our DFT code, 5 runs (266 atoms): 413 to 1,051 s each on 32 vCPUs (AMD EPYC, Intel Xeon).", "HISS single point with a search for lower states in our DFT code, 3 runs (266 atoms): 640 to 2,900 s each on 32 vCPUs (Intel Xeon).", "HISS single point with a search for lower states in our DFT code (265 atoms): 60 s on one H100.", "TASK single point with a search for lower states in our DFT code, 4 runs (265 to 266 atoms): 78 to 498 s each on 16 vCPUs (AMD EPYC, Intel Xeon).", "HSE06 relaxation in our DFT code, 2 runs (530 to 531 atoms): 26 to 54 s each on one H100.", "HSE06 relaxation in our DFT code, 2 runs (531 atoms): 629 to 791 s each on 32 vCPUs (AMD EPYC, Intel Xeon)."]}